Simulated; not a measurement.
{"material": "amorphous Zr₂Al₂O₇", "defect": "N in place of O", "method": "These results are calculated by density functional theory, in the hybrid HSE06 unless a key names another functional. The film is modelled by 6 periodic cells, with no surface, which were chosen from 8 for a low energy and a wide gap. First the learned potential PET-MAD-S 1.6 quenched them from the melt at about 60 K/ps, with springs to keep hot anions from pairing. r²SCAN then aged each by keeping whichever of over 100 local disturbances lowered it, and r²SCAN+rVV10 relaxed it to zero stress. Plain r²SCAN then relaxed its atoms once more. Each site is a random O atom of a cell. The film only relaxes about the defect, and isn't melted or annealed with it, so an impurity that was there during growth may be bonded otherwise. Our plane-wave PAW DFT code relaxed each charge at fixed volume and spin, first in r²SCAN (500 eV) from distorted starts and from the neighbouring charges' structures, and then in HSE06 (450 eV) from the best of those, at Γ. Spin–orbit coupling and zero-point motion are left out. Charged cells have Kumagai and Oba's correction, and vertical levels that of Gake et al., both in our own code, with the film's dielectric constants from perturbation theory in r²SCAN, at Γ in one to three of its cells.", "known_error": "In our tests, mostly on vacancies, H and main-group guests in oxides and nitrides, a site's thermodynamic level in HSE06 moved by 0.05 eV in VASP at the same structures (root mean square), by 0.2 in a cell four times as large, and by 0.2 with 60% more starts, which moved a mean of six sites by 0.1. Most hardly moved, and a few by 1 eV or more. Those starts moved HSE06's vertical levels by 0.4 eV, and formation energies in both HSE06 and r²SCAN by 0.2, apart from two sites in Si₃N₄. Where we compared them, HSE06's gaps of such cells lay from about 1.5 eV under measured ones (SiO₂ and AlN) to about 1 over (Nb₂O₅), so whether a level near an edge is in a real film's gap isn't settled.", "check_against_measurements": "In HSE06, eleven vertical levels in amorphous oxides were 0.9 eV from measured absorption, photoemission and detrapping energies (root mean square), which misses our bar of 0.6, though an absorption also has the attraction that these leave out. The error in a change was 1.2 eV, against 2.1 for predicting none. HSE06's thermodynamic levels in two silicate glasses failed against redox potentials in melts: under 80% of pairs were in order, and changes were worse than predicting none. A melt compensates each charge and these cells don't, and the errors follow the defect's charge, by about 1 eV for each unit.", "definitions": "A level is the Fermi level at which two relaxed charges are equal in energy, whatever barrier lies between them. A vertical level keeps the atoms of its first charge, and has no attraction between electron and hole. Each method's edges are its own highest filled and lowest empty levels of the same cell with nothing added. They can be tail states, and they and the film's own traps can lie on the miscoordinated atoms that a fast quench leaves. U is the level at which a charge gains an electron less that at which it loses one. It is given only at sites where every carrier is on or beside the defect, so its mean needn't be the difference of the mean levels. A carrier counts as spread if under about half of it lies in a sphere of 15 atoms' volume. So small a cell can't hold a shallow, hydrogen-like state. A state with no unpaired electron is spin-restricted. Each method has its own state of each charge, which is the lowest that it found, except that one with a spread carrier has to be 0.7 eV lower to count, and one with a carrier trapped elsewhere 0.5 eV. Charges that weren't tried can be lower, as the film itself can trap further carriers. A bond is any contact within 0.45 Å of the covalent radii's sum that no third atom bridges at over 80°. Formation energies have the Fermi level at the method's own valence edge, and exchange atoms with N₂ molecules and O₂ molecules. They leave out what the glass itself gained, where undoing the defect shows a gain. An atom's spin or share is that in its Voronoi cell.", "charges_tried": ["+1", "0", "−1"], "site": "1 of 6", "place_angstrom": [5.28, 2.63, 3.27], "bonds_of_the_O_that_was_there_in_r2scan": "Al at 2.01, Zr at 2.10, Zr at 2.14, Zr at 2.20 Å", "the_host_cells_atoms_by_number_of_bonds_in_r2scan": {"Al": {"4": 6, "5": 12, "6": 2}, "O": {"3": 49, "4": 20, "5": 1}, "Zr": {"5": 1, "6": 5, "7": 11, "8": 3}}, "structure_before_relaxing_made_from_the_r2scan_host": {"lattice_angstrom": [[10.687, 0.014, -0.02], [0.013, 10.925, -0.003], [-0.019, -0.003, 10.468]], "positions_angstrom": {"Al1": [6.76, 8.61, 7.38], "Al2": [6.93, 5.65, 7.02], "Al3": [1.57, 10.05, 5.78], "Al4": [-0.47, 3.11, 3.59], "Al5": [4.49, 10.68, 9.73], "Al6": [6.2, 10.56, 2.06], "Al7": [4.22, 9.47, 6.69], "Al8": [9.28, 9.75, 7.52], "Al9": [1.66, 5.19, 5.63], "Al10": [7.29, 9.53, 4.71], "Al11": [7.59, 9.87, 10.31], "Al12": [4.49, 6.7, 8.56], "Al13": [7.41, 6.09, 4.16], "Al14": [9.52, 4.32, 1.08], "Al15": [3.92, 2.64, 0.07], "Al16": [1.07, 5.98, 2.55], "Al17": [9.47, 0.79, 5.26], "Al18": [6.32, 3.26, 4.87], "Al19": [4.49, 6.58, 5.16], "Al20": [0.92, 8.93, 2.6], "O21": [3.4, 10.61, 5.44], "O22": [5.0, 8.1, 7.64], "O23": [8.96, 2.8, 2.08], "O24": [4.42, 8.3, 1.84], "O25": [9.03, 2.48, 4.87], "O26": [7.28, 6.44, 2.33], "O27": [1.85, 5.67, 0.85], "O28": [8.64, 0.37, 6.73], "O29": [8.76, 5.89, 5.44], "O30": [1.59, 9.46, 4.12], "O31": [7.3, 7.07, 8.02], "O32": [1.84, 4.18, 7.26], "O33": [-0.1, 4.56, 2.58], "O34": [3.35, 9.39, 9.82], "O35": [4.6, 3.74, 5.22], "O36": [5.9, 10.43, 0.28], "O37": [7.5, 9.87, 8.48], "O38": [0.56, 0.66, 5.73], "O39": [7.86, 1.96, 8.69], "O40": [0.34, 3.85, 5.24], "O41": [8.67, 10.65, 4.12], "O42": [4.57, 6.05, 3.49], "O43": [3.37, 0.95, -0.08], "O44": [6.15, 1.55, 5.48], "O45": [7.76, 4.23, 10.83], "O46": [3.23, 2.04, 6.56], "O47": [9.56, 6.17, 0.76], "O48": [4.72, 6.81, 10.28], "O49": [3.39, 5.73, 6.22], "O50": [5.83, 9.82, 3.61], "O51": [10.38, 10.58, 8.75], "O52": [10.85, 1.46, 3.15], "O53": [6.22, 6.38, 5.51], "O54": [2.86, 2.98, 1.46], "O55": [1.32, 1.43, 8.67], "O56": [3.83, 11.28, 2.9], "O57": [-0.14, 3.57, 10.28], "O58": [8.04, 7.96, 3.96], "O59": [2.02, 7.59, 2.29], "O60": [8.65, 0.41, 0.11], "O61": [5.44, 5.22, 8.05], "O62": [10.5, 7.3, 3.24], "O63": [6.11, 9.84, 6.15], "O64": [4.06, 8.25, 5.14], "O65": [10.73, 9.19, 6.3], "O66": [0.7, 6.62, 6.08], "O67": [2.1, 5.26, 3.86], "O68": [5.67, 2.58, 10.62], "O69": [5.45, 2.52, 7.94], "O70": [8.13, 8.13, -0.07], "O71": [1.08, 8.46, 9.91], "O72": [8.28, 4.87, 8.16], "O73": [7.13, 3.94, 6.31], "O74": [0.46, 0.96, 0.63], "O75": [10.11, 9.51, 1.95], "O76": [4.85, 10.79, 8.02], "O77": [7.09, 1.13, 2.26], "O78": [2.7, 6.63, 8.82], "O79": [5.02, 4.55, 1.55], "O80": [10.09, 2.78, 7.62], "O81": [0.17, 5.92, 8.7], "O82": [8.25, 8.75, 6.21], "O83": [7.69, 9.65, 1.75], "O84": [3.33, 3.76, 9.31], "O85": [1.99, 10.05, 1.59], "O86": [2.6, 2.41, 3.89], "O87": [2.4, 9.23, 7.21], "O88": [7.17, 4.32, 3.7], "O89": [9.74, 8.08, 8.17], "Zr90": [3.94, 3.85, 7.23], "Zr91": [2.01, 1.23, 2.18], "Zr92": [6.78, 3.53, 9.09], "Zr93": [1.47, 4.69, 9.6], "Zr94": [6.59, 0.8, 7.35], "Zr95": [9.14, 0.49, 2.08], "Zr96": [9.2, 3.98, 6.33], "Zr97": [3.71, 4.08, 3.12], "Zr98": [3.67, 9.29, 3.45], "Zr99": [9.92, 1.6, 9.38], "Zr100": [9.8, 7.68, 5.22], "Zr101": [2.82, 7.72, 0.36], "Zr102": [8.96, 6.59, 9.25], "Zr103": [1.26, 2.2, 6.86], "Zr104": [5.43, 6.49, 1.69], "Zr105": [4.16, 1.43, 4.74], "Zr106": [1.51, 10.52, 9.91], "Zr107": [8.81, 7.86, 1.89], "Zr108": [6.8, 3.1, 1.9], "Zr109": [1.06, 7.73, 7.9], "N110": [5.28, 2.63, 3.27]}}, "gap_in_hse06_ev": 5.54, "gap_in_r2scan_ev": 4.32, "levels": [{"charges": "+1/0", "above_valence_edge_in_hse06_ev": 2.6, "below_conduction_edge_in_hse06_ev": 2.94, "above_valence_edge_in_r2scan_ev": 1.68}, {"charges": "0/−1", "above_valence_edge_in_hse06_ev": 2.22, "below_conduction_edge_in_hse06_ev": 3.32, "above_valence_edge_in_r2scan_ev": 1.46}, {"charges": "+1/−1", "above_valence_edge_in_hse06_ev": 2.41, "below_conduction_edge_in_hse06_ev": 3.13, "above_valence_edge_in_r2scan_ev": 1.57}], "vertical_levels": [{"from_charge": "0", "to_charge": "+1", "above_valence_edge_in_hse06_ev": -0.11, "below_conduction_edge_in_hse06_ev": 5.65, "notes_on_hse06": ["Here it lies within the valence band."]}, {"from_charge": "0", "to_charge": "−1", "above_valence_edge_in_hse06_ev": 3.59, "below_conduction_edge_in_hse06_ev": 1.95}, {"from_charge": "−1", "to_charge": "0", "above_valence_edge_in_hse06_ev": 0.95, "below_conduction_edge_in_hse06_ev": 4.59}], "u_by_charge_in_hse06_ev": {"0": -0.38}, "states_in_hse06": [{"charge": "+1", "unpaired_electrons": 0, "carriers": "on or beside the defect", "lowest_of_the_charges_tried_at_fermi_levels": "below 2.41 eV", "formation_energy_in_hse06_ev": 2.7, "formation_energy_in_r2scan_ev": 3.55, "correction_included_in_hse06_ev": 0.12, "bonds_of_the_added_N": "O at 1.50, Al at 2.06, Zr at 2.12, Zr at 2.21, Zr at 2.26 Å", "new_bonds_between_anions": ["O35–N110 at 1.50 Å"], "unpaired_electrons_tried_in_either_method": [0, 2], "starts": {"HSE06": 2, "r²SCAN": 11}, "largest_force_ev_per_angstrom": 0.019, "relaxed_positions_of_atoms_that_moved_over_0.15_angstrom": {"Al16": [0.89, 5.96, 2.5], "Al18": [6.82, 3.05, 4.85], "Al20": [0.96, 9.09, 2.53], "O24": [4.16, 8.22, 1.92], "O25": [8.84, 2.51, 4.88], "O29": [8.66, 5.91, 5.62], "O35": [4.89, 3.61, 4.64], "O46": [3.26, 2.22, 6.44], "O49": [3.44, 5.42, 6.01], "O59": [1.59, 7.58, 2.03], "O62": [10.29, 7.08, 3.36], "O75": [10.06, 9.54, 2.11], "O88": [7.34, 4.35, 3.68], "Zr90": [3.92, 3.86, 7.38], "Zr97": [3.58, 4.14, 2.98], "N110": [5.3, 2.76, 3.48]}}, {"charge": "0", "unpaired_electrons": 1, "carriers": "on or beside the defect", "formation_energy_in_hse06_ev": 5.3, "formation_energy_in_r2scan_ev": 5.23, "bonds_of_the_added_N": "Al at 2.03, Zr at 2.15, Zr at 2.15, Zr at 2.21 Å", "atoms_with_most_spin": [{"atom": "N110", "spin": 0.73}, {"atom": "O35", "spin": 0.14, "from_the_added_atom_angstrom": 2.2, "bonds": "Al at 1.84, Zr at 2.21, Zr at 2.30, Zr at 2.33 Å"}], "other_minima": [{"uncorrected_energy_over_this_in_hse06_ev": 2.23, "unpaired_electrons": 1, "carriers": "some trapped elsewhere in the film"}], "unpaired_electrons_tried_in_either_method": [1], "starts": {"HSE06": 3, "r²SCAN": 13}, "largest_force_ev_per_angstrom": 0.011, "relaxed_positions_of_atoms_that_moved_over_0.15_angstrom": {"Al20": [0.97, 9.1, 2.53], "O24": [4.16, 8.19, 1.94], "O29": [8.66, 5.9, 5.56], "O59": [1.6, 7.58, 2.03], "O62": [10.3, 7.08, 3.36], "O75": [10.07, 9.52, 2.1]}}, {"charge": "−1", "unpaired_electrons": 0, "lowest_of_the_charges_tried_at_fermi_levels": "above 2.41 eV", "formation_energy_in_hse06_ev": 7.52, "formation_energy_in_r2scan_ev": 6.69, "correction_included_in_hse06_ev": 0.11, "bonds_of_the_added_N": "Al at 1.99, Zr at 2.04, Zr at 2.07, Zr at 2.17 Å", "unpaired_electrons_tried_in_either_method": [0], "starts": {"HSE06": 2, "r²SCAN": 8}, "largest_force_ev_per_angstrom": 0.014, "relaxed_positions_of_atoms_that_moved_over_0.15_angstrom": {"Al20": [0.98, 9.09, 2.53], "O24": [4.16, 8.18, 1.95], "O29": [8.67, 5.91, 5.59], "O59": [1.6, 7.57, 2.03], "O62": [10.3, 7.06, 3.36], "O75": [10.08, 9.5, 2.1], "Zr98": [3.77, 9.37, 3.54]}}]}